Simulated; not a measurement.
{"formula": "CuAgZn3", "space_group": "Pnma", "property": "plasma frequency and Fermi velocity", "method": {"name": "r²SCAN", "program": "The DFT code and BoltzTraP2 26.3.1", "known_error": "In our tests on 28 metals, its plasma frequencies missed the measured ones by 13% in the median and were mostly too high, most of all in the magnets Fe and FeSn, at 1.7 and 2.6 times the measured."}, "notes": ["BoltzTraP2 interpolated the bands from 2286 irreducible k-points. The sums over the Fermi surface are at 300 K, without spin–orbit coupling. The plasma frequency is Drude's, unscreened. All electrons are taken to have one mean free path λ, which isn't calculated. Correlations that make electrons heavier are left out."], "values": {"plasma_frequency_eV": 8.06, "rms_fermi_velocity_1e5_m_per_s": 12.7, "resistivity_times_mean_free_path_1e-16_ohm_m2": 9.99, "lowest_plasma_frequency_eV": 7.81, "highest_plasma_frequency_eV": 8.43, "resistivity_times_mean_free_path_along_best_axis_1e-16_ohm_m2": 9.27, "resistivity_times_mean_free_path_along_worst_axis_1e-16_ohm_m2": 10.5}, "structure": {"cell": {"a": 5.306, "b": 4.028, "c": 13.131}, "sites": [["Cu", "4c", 0.1607, 0.25, 0.047], ["Ag", "4c", 0.0436, 0.25, 0.651], ["Zn", "4c", 0.0434, 0.25, 0.8614], ["Zn", "4c", 0.2021, 0.25, 0.2442], ["Zn", "4c", 0.173, 0.25, 0.4528]], "relaxed_in": "r²SCAN", "starting_structure": "a calculated one from the Alexandria database"}, "ground_state": {"method": "r²SCAN", "program": "dft", "energy_above_hull_meV_per_atom": 55, "magnetic_order": "none"}, "notes_on_the_results": {"notes": ["The plasma frequency is 8.43 eV along b, 7.92 along c and 7.81 along a, with a root mean square of 8.06. On their own k-mesh, these sums have 0.21 states per eV and atom at the Fermi level.", "The resistivity times λ is 9.27 × 10⁻¹⁶ Ω m² along b, 10.3 along c and 10.5 along a, with a harmonic mean of 9.99."]}, "run_times": {"this_property": ["r²SCAN single point with band energies, 12 runs (20 atoms, 168 k-points): from 20 s (bands at 64 k-points) to 2.0 min (bands at 762 k-points) on 16 vCPUs (Intel Xeon), summing to 13 min.", "BoltzTraP2, band interpolation and Boltzmann transport, 5 runs (20 atoms, 10 bands): from 17 s (333 irreducible k-points) to 43 s (2,286 irreducible k-points) on 4 vCPUs (AMD EPYC), summing to 2.0 min.", "Together these used 3.7 vCPU-hours."]}}